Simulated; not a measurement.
{"material": "Pm-3n Cr₃Si(110) on Cmcm ZrSi₂(010)", "family": "joints between two conductors", "design": {"substrate": "ZrSi2", "film": "Cr3Si", "fit": 1}, "method": "One abrupt interface between two stoichiometric slabs in vacuum, at 0 K, with the film strained to the substrate. Indices are on the axes of each space group's standard setting. Each crystal was relaxed beforehand in r²SCAN+rVV10 in VASP. The learned potential PET-MAD ranked its faces and endings, and with D3 chose the arrangement, and but for magnetic metals and some other magnets set the film's thinning and inner displacements and each slab's far face, which DFT holds as they are. r²SCAN+rVV10 in our DFT code (PAW, 480 eV, dipole correction) relaxed up to 6 Å on each side of the interface, and the same atoms of each slab alone, for up to three pairs of endings. The values are those of the pair with the highest work of separation less the cost of its two cuts, which is the potential's less what the bare slabs gain in DFT.", "check_against_measurements": {"summary": "The works were compared with published values for 30 pairs. The 6 pairs of solid elements, whose values rest on estimated surface energies, were 0.27 J/m² off (root mean square), but the 24 of a metal on a carbide, nitride or boride, mostly measured as liquid drops and then raised by 28% (the median by which the solid metals' calculated surface energies exceed their liquids' measured surface tensions), were 1.3 J/m² too high on average, and their differences hardly beat predicting none (1.15 against 1.26 J/m²). The work functions of 41 faces, nearly all of elements, were 0.31 eV off, and 0.11 eV too low on average. Works between other compounds, and the distance, are unchecked. About a fifth of the library was added after this comparison: most of its magnets, ordered alloys and semimetals, every crystal of over 24 atoms, and those with Pr, Nd or a noble gas.", "properties": {"work of separation": {"bar": "missed, with an error in a change of 1.18 J/m², against a bar of 0.45 and 1.44 for predicting no change", "least_change_taken_as_resolved": "1.45 J/m²"}, "contact potential": {"bar": "missed, with an error in a change of 0.41 eV, against a bar of 0.30 and 0.82 for predicting no change", "least_change_taken_as_resolved": "0.45 eV"}}}, "warnings": ["Nothing tests how far the two crystals would react in time, or whether this interface could be grown. Other faces, endings or oxygen contents can give very different values."], "caution": "Some of these results are doubtful; see the notes after them.", "substrate": {"formula": "ZrSi2", "space_group": "Cmcm", "lattice_lengths_A": [3.682, 14.811, 3.664], "face": "(010)", "cells_in_the_ending": 1, "outer_planes_before_relaxing": "Si₂, Zr at 2.1 Å, Si at 2.9 Å", "on_the_relaxed_bare_face": "each element's outermost atom lies at a depth of 0.0 Å for Si and 2.3 Å for Zr", "bare_work_function_eV": 5.42}, "film": {"formula": "Cr3Si", "space_group": "Pm-3n", "lattice_lengths_A": [4.466, 4.466, 4.466], "face": "(110)", "cells_in_the_ending": 1, "outer_planes_before_relaxing": "Cr₂, Cr₂ at 0.8 Å, Cr₂ at 1.6 Å, Si₂ at 2.4 Å", "on_the_relaxed_bare_face": "each element's outermost atom lies at a depth of 0.0 Å for Cr and 2.4 Å for Si", "note": "The lattice lengths are the unstrained crystal's, and the bare levels the strained film's.", "bare_work_function_eV": 4.23}, "fit": "3 cells of Cr₃Si(110) on 6 of ZrSi₂(010), with [1-11] along [100], in 80.9 Å² and 168 atoms; the film is strained by +0.5% and −4.8% in the plane and +1.4% along its normal", "values": {"work_of_separation_J_per_m2": 5.28, "shortest_distance_across_A": 2.25, "contact_potential_eV": -1.19}, "standard_errors": {}, "definitions": {"work_of_separation_J_per_m2": "The energy to part the interface into two relaxed slabs, with the film still strained.", "shortest_distance_across_A": "The shortest distance between an atom of the substrate and one of the film.", "contact_potential_eV": "The film's work function less the substrate's, on the bare faces that join."}, "search": ["the learned potential PET-MAD, with D3's dispersion, relaxed 72 placings of 9 pairs of endings, and has a work of separation of 5.47 J/m² for this one", "ZrSi₂ ends, before relaxing and in one cell of its face, in Si₂, Zr at 2.1 Å, Si at 2.9 Å", "Cr₃Si ends, before relaxing and in one cell of its face, in Cr₂, Cr₂ at 0.8 Å, Cr₂ at 1.6 Å, Si₂ at 2.4 Å"], "other_endings": ["in the same DFT with ZrSi₂ ending in Si, Zr at 0.8 Å, Si₂ at 2.9 Å, which ranks 0.22 J/m² behind: contact potential −0.03 eV and work of separation 4.94 J/m², with a bare work function of 4.26 eV for ZrSi₂ and Cr–Si nearest across (its joined cell's furthest atom, of Si, moved 1.64 Å; less sure, for a rearranged joined cell and the start of a reaction or of mixing)", "in the same DFT with ZrSi₂ ending in Zr, Si at 0.8 Å, Si at 2.3 Å, which ranks 0.60 J/m² behind: contact potential +0.84 eV and work of separation 4.70 J/m², with a bare work function of 3.39 eV for ZrSi₂ and Cr–Si nearest across (its joined cell's furthest atom, of Cr, moved 0.53 Å)"], "bonding": "shortest distance across 2.25 Å (Cr–Si, the film's atom first); contacts within 1.17 times their covalent radii and 0.7 Å of both atoms' shortest: Cr–Si 53.1 per nm² at 2.25–2.79 Å", "structure": {"cell_A": [[0.0, 7.364, 0.0], [-10.991, 0.0, 0.0], [0.0, 0.0, 40.32]], "symbols": "Zr Si Si Zr Si Si Zr Si Si Zr Si Si Zr Si Si Zr Si Si Zr Si Si Zr Si Si Zr Si Si Zr Si Si Zr Si Si Zr Si Si Zr Si Si Zr Si Si Zr Si Si Zr Si Si Zr Si Si Zr Si Si Zr Si Si Zr Si Si Zr Si Si Zr Si Si Zr Si Si Zr Si Si Si Si Cr Cr Cr Cr Cr Cr Si Si Cr Cr Cr Cr Cr Cr Si Si Cr Cr Cr Cr Cr Cr Si Si Cr Cr Cr Cr Cr Cr Si Si Cr Cr Cr Cr Cr Cr Si Si Cr Cr Cr Cr Cr Cr Si Si Cr Cr Cr Cr Cr Cr Si Si Cr Cr Cr Cr Cr Cr Si Si Cr Cr Cr Cr Cr Cr Si Si Cr Cr Cr Cr Cr Cr Si Si Cr Cr Cr Cr Cr Cr Si Si Cr Cr Cr Cr Cr Cr", "substrate_atoms": 72, "positions_from_the_learned_potential_A": [[-4.58, 7.36, 7.24], [-6.41, 1.84, 7.58], [-4.58, 1.84, 9.26], [-6.41, 7.36, 10.17], [-6.41, 1.84, 12.28], [-4.58, 0.0, 12.28], [-4.58, 1.84, 14.42], [-6.41, 0.0, 15.22], [-4.55, 3.62, 16.77], [-6.5, 1.79, 17.37], [-6.42, 3.7, 19.33], [-4.82, 2.05, 19.35], [-4.58, 3.68, 7.24], [-6.41, 5.52, 7.58], [-4.58, 5.52, 9.26], [-6.41, 3.68, 10.17], [-6.41, 5.52, 12.28], [-4.58, 3.68, 12.28], [-4.58, 5.52, 14.42], [-6.41, 3.68, 15.22], [-4.53, 0.07, 16.75], [-6.31, 5.58, 17.36], [-6.38, 7.36, 19.81], [-4.61, 5.45, 19.61], [-0.92, 7.36, 7.24], [-2.75, 1.84, 7.58], [-0.92, 1.84, 9.26], [-2.75, 7.36, 10.17], [-2.75, 1.84, 12.28], [-0.92, 0.0, 12.28], [-0.92, 1.84, 14.42], [-2.75, 0.0, 15.22], [-0.92, 3.68, 16.78], [-2.67, 1.81, 17.73], [-2.84, 3.02, 20.37], [-0.44, 2.59, 19.6], [-0.92, 3.68, 7.24], [-2.75, 5.52, 7.58], [-0.92, 5.52, 9.26], [-2.75, 3.68, 10.17], [-2.75, 5.52, 12.28], [-0.92, 3.68, 12.28], [-0.92, 5.52, 14.42], [-2.75, 3.68, 15.22], [-0.92, 0.0, 16.78], [-2.8, 5.54, 17.46], [-2.67, 6.82, 20.21], [-1.37, 4.86, 19.61], [-8.25, 7.36, 7.24], [-10.08, 1.84, 7.58], [-8.24, 1.84, 9.26], [-10.08, 7.36, 10.17], [-10.07, 1.84, 12.28], [-8.24, 0.0, 12.28], [-8.24, 1.84, 14.42], [-10.07, 0.0, 15.22], [-8.27, 3.74, 16.77], [-10.02, 1.83, 17.46], [-9.98, 4.43, 20.39], [-8.17, 1.9, 19.63], [-8.25, 3.68, 7.24], [-10.08, 5.52, 7.58], [-8.24, 5.52, 9.26], [-10.08, 3.68, 10.17], [-10.07, 5.52, 12.28], [-8.24, 3.68, 12.28], [-8.24, 5.52, 14.42], [-10.07, 3.68, 15.22], [-8.28, 7.3, 16.75], [-10.15, 5.54, 17.7], [-10.15, 0.62, 20.22], [-8.02, 5.36, 19.33], [-6.42, 1.89, 33.08], [-6.4, 5.55, 33.08], [-4.99, 0.08, 32.37], [-4.16, 4.9, 32.37], [-6.41, 3.72, 31.49], [-8.24, 4.95, 31.52], [-5.93, 6.21, 30.77], [-3.22, 6.14, 30.77], [-4.58, 4.34, 29.94], [-8.24, 3.1, 29.94], [-6.86, 4.94, 29.15], [-5.96, 2.49, 29.15], [-4.58, 6.17, 28.34], [-6.41, 0.04, 28.35], [-7.79, 3.72, 27.56], [-5.03, 3.72, 27.56], [-6.41, 1.88, 26.76], [-6.41, 5.56, 26.76], [-5.03, 0.03, 25.97], [-4.12, 4.94, 25.95], [-6.41, 3.72, 25.16], [-8.24, 4.94, 25.18], [-5.95, 6.16, 24.39], [-3.19, 6.14, 24.37], [-4.58, 4.31, 23.57], [-8.24, 3.13, 23.58], [-6.86, 4.96, 22.73], [-5.96, 2.47, 22.73], [-4.57, 6.17, 21.99], [-6.41, 0.03, 22.21], [-7.83, 3.69, 21.2], [-5.0, 3.72, 21.2], [-10.08, 4.34, 33.08], [-10.06, 0.64, 33.08], [-8.65, 2.54, 32.37], [-7.83, 7.35, 32.37], [-10.07, 6.18, 31.49], [-0.91, 0.04, 31.52], [-9.6, 1.3, 30.77], [-6.89, 1.23, 30.77], [-8.24, 6.79, 29.94], [-0.92, 5.56, 29.94], [-10.53, 0.03, 29.15], [-9.62, 4.95, 29.15], [-8.24, 1.26, 28.34], [-10.07, 2.49, 28.35], [-0.46, 6.17, 27.56], [-8.69, 6.17, 27.56], [-10.07, 4.33, 26.76], [-10.07, 0.65, 26.76], [-8.7, 2.5, 25.96], [-7.79, 0.04, 25.97], [-10.09, 6.18, 25.16], [-0.92, 0.04, 25.17], [-9.63, 1.29, 24.37], [-6.87, 1.28, 24.4], [-8.27, 6.79, 23.64], [-0.9, 5.55, 23.55], [-10.54, 0.06, 22.75], [-9.6, 4.99, 22.73], [-8.25, 1.27, 22.02], [-10.08, 2.5, 22.0], [-0.44, 6.23, 21.19], [-8.59, 6.41, 21.23], [-2.75, 6.8, 33.08], [-2.73, 3.1, 33.08], [-1.33, 4.99, 32.37], [-0.5, 2.44, 32.37], [-2.75, 1.27, 31.49], [-4.57, 2.49, 31.52], [-2.27, 3.76, 30.77], [-10.55, 3.68, 30.77], [-0.91, 1.88, 29.94], [-4.58, 0.65, 29.94], [-3.2, 2.49, 29.15], [-2.29, 0.04, 29.15], [-0.92, 3.72, 28.34], [-2.75, 4.95, 28.35], [-4.13, 1.26, 27.56], [-1.37, 1.26, 27.56], [-2.75, 6.79, 26.76], [-2.75, 3.11, 26.76], [-1.37, 4.94, 25.94], [-0.47, 2.5, 25.94], [-2.74, 1.26, 25.16], [-4.58, 2.49, 25.18], [-2.29, 3.72, 24.35], [-10.53, 3.72, 24.35], [-0.93, 1.89, 23.55], [-4.55, 0.65, 23.64], [-3.22, 2.45, 22.73], [-2.28, 0.01, 22.74], [-0.92, 3.72, 21.89], [-2.74, 4.93, 21.99], [-4.2, 1.04, 21.23], [-1.39, 1.22, 21.19]], "relaxed_positions_A": [[-4.58, 7.36, 7.24], [-6.41, 1.84, 7.58], [-4.58, 1.84, 9.26], [-6.41, 7.36, 10.17], [-6.41, 1.84, 12.28], [-4.58, 0.0, 12.28], [-4.58, 1.84, 14.42], [-6.41, 0.0, 15.22], [-4.55, 3.64, 16.77], [-6.49, 1.81, 17.4], [-6.42, 3.7, 19.39], [-4.8, 2.04, 19.39], [-4.58, 3.68, 7.24], [-6.41, 5.52, 7.58], [-4.58, 5.52, 9.26], [-6.41, 3.68, 10.17], [-6.41, 5.52, 12.28], [-4.58, 3.68, 12.28], [-4.58, 5.52, 14.42], [-6.41, 3.68, 15.22], [-4.54, 0.06, 16.75], [-6.33, 5.56, 17.39], [-6.39, 7.37, 19.82], [-4.64, 5.5, 19.66], [-0.92, 7.36, 7.24], [-2.75, 1.84, 7.58], [-0.92, 1.84, 9.26], [-2.75, 7.36, 10.17], [-2.75, 1.84, 12.28], [-0.92, 0.0, 12.28], [-0.92, 1.84, 14.42], [-2.75, 0.0, 15.22], [-0.92, 3.68, 16.76], [-2.69, 1.81, 17.71], [-2.84, 3.01, 20.39], [-0.44, 2.59, 19.62], [-0.92, 3.68, 7.24], [-2.75, 5.52, 7.58], [-0.92, 5.52, 9.26], [-2.75, 3.68, 10.17], [-2.75, 5.52, 12.28], [-0.92, 3.68, 12.28], [-0.92, 5.52, 14.42], [-2.75, 3.68, 15.22], [-0.92, 0.0, 16.81], [-2.79, 5.54, 17.48], [-2.67, 6.83, 20.21], [-1.37, 4.85, 19.62], [-8.25, 7.36, 7.24], [-10.08, 1.84, 7.58], [-8.24, 1.84, 9.26], [-10.08, 7.36, 10.17], [-10.07, 1.84, 12.28], [-8.24, 0.0, 12.28], [-8.24, 1.84, 14.42], [-10.07, 0.0, 15.22], [-8.27, 3.73, 16.77], [-10.03, 1.83, 17.48], [-9.98, 4.44, 20.4], [-8.17, 1.87, 19.68], [-8.25, 3.68, 7.24], [-10.08, 5.52, 7.58], [-8.24, 5.52, 9.26], [-10.08, 3.68, 10.17], [-10.07, 5.52, 12.28], [-8.24, 3.68, 12.28], [-8.24, 5.52, 14.42], [-10.07, 3.68, 15.22], [-8.28, 7.3, 16.75], [-10.13, 5.54, 17.69], [-10.15, 0.6, 20.23], [-8.03, 5.37, 19.38], [-6.42, 1.89, 33.17], [-6.4, 5.55, 33.18], [-4.99, 0.09, 32.47], [-4.16, 4.9, 32.47], [-6.41, 3.72, 31.59], [-8.24, 4.95, 31.62], [-5.93, 6.21, 30.87], [-3.22, 6.14, 30.87], [-4.58, 4.34, 30.04], [-8.24, 3.1, 30.04], [-6.86, 4.95, 29.24], [-5.96, 2.49, 29.24], [-4.58, 6.17, 28.44], [-6.41, 0.04, 28.45], [-7.79, 3.72, 27.66], [-5.03, 3.72, 27.66], [-6.41, 1.88, 26.86], [-6.41, 5.56, 26.86], [-5.04, 0.03, 26.05], [-4.12, 4.94, 26.03], [-6.41, 3.72, 25.23], [-8.25, 4.94, 25.25], [-5.96, 6.15, 24.47], [-3.19, 6.15, 24.44], [-4.59, 4.31, 23.61], [-8.24, 3.13, 23.62], [-6.87, 4.95, 22.78], [-5.95, 2.48, 22.79], [-4.58, 6.16, 22.04], [-6.41, 0.04, 22.25], [-7.84, 3.72, 21.25], [-4.99, 3.7, 21.24], [-10.08, 4.34, 33.17], [-10.06, 0.64, 33.18], [-8.65, 2.54, 32.47], [-7.83, 7.35, 32.47], [-10.07, 6.18, 31.59], [-0.91, 0.04, 31.62], [-9.6, 1.3, 30.87], [-6.89, 1.23, 30.87], [-8.24, 6.79, 30.04], [-0.92, 5.56, 30.04], [-10.53, 0.04, 29.24], [-9.62, 4.95, 29.24], [-8.24, 1.27, 28.44], [-10.07, 2.49, 28.45], [-0.46, 6.17, 27.66], [-8.69, 6.17, 27.66], [-10.07, 4.33, 26.86], [-10.07, 0.65, 26.86], [-8.7, 2.5, 26.03], [-7.78, 0.05, 26.05], [-10.09, 6.18, 25.23], [-0.92, 0.04, 25.22], [-9.63, 1.28, 24.44], [-6.86, 1.29, 24.47], [-8.26, 6.79, 23.7], [-0.9, 5.53, 23.58], [-10.54, 0.07, 22.81], [-9.59, 5.0, 22.77], [-8.25, 1.29, 22.07], [-10.07, 2.51, 22.03], [-0.45, 6.22, 21.22], [-8.54, 6.44, 21.31], [-2.75, 6.8, 33.17], [-2.73, 3.1, 33.18], [-1.33, 4.99, 32.47], [-0.5, 2.44, 32.47], [-2.75, 1.27, 31.59], [-4.57, 2.49, 31.62], [-2.27, 3.76, 30.87], [-10.55, 3.68, 30.87], [-0.91, 1.88, 30.04], [-4.58, 0.65, 30.04], [-3.2, 2.49, 29.24], [-2.29, 0.04, 29.24], [-0.92, 3.72, 28.44], [-2.75, 4.95, 28.45], [-4.13, 1.26, 27.66], [-1.37, 1.27, 27.66], [-2.75, 6.79, 26.86], [-2.75, 3.11, 26.86], [-1.37, 4.95, 26.01], [-0.46, 2.49, 26.02], [-2.73, 1.26, 25.23], [-4.57, 2.5, 25.25], [-2.3, 3.71, 24.42], [-10.52, 3.73, 24.42], [-0.93, 1.9, 23.58], [-4.56, 0.64, 23.7], [-3.23, 2.44, 22.77], [-2.28, 0.01, 22.81], [-0.92, 3.72, 21.89], [-2.75, 4.93, 22.03], [-4.25, 1.01, 21.32], [-1.39, 1.22, 21.21]], "largest_force_eV_per_A": 0.045}, "notes_on_the_results": {"warnings": ["The crystals have begun to react or mix, and the values include that. These atoms have lost at least half of their shortest bonds to their own crystal, and are bonded to the other: 2 Si of ZrSi₂ (from Si to Cr)."]}, "run_times": ["structure search with the learned potential PET-MAD and D3 (168 atoms): 451 s on 16 vCPUs (AMD EPYC).", "r²SCAN+rVV10 relaxation of a slab in our DFT code, 7 runs (72 to 168 atoms): 35 to 613 s each on 16 vCPUs (AMD EPYC, Intel Xeon).", "r²SCAN+rVV10 single point of a slab in our DFT code, 7 runs (72 to 168 atoms): 25 to 814 s each on 16 vCPUs (AMD EPYC, Intel Xeon)."]}